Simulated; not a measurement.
{"formula": "Ba2MgAg4Ga3", "space_group": "P-4m2", "property": "Bader charges", "method": {"name": "r²SCAN, with Bader's analysis of the density", "program": "our DFT code", "known_error": "In our tests on over 100 crystals, our DFT code's and VASP's mean charges of an element differed by 0.01 e in the median, and by about 0.3 e at most, in perchlorates, where our DFT code's match a calculation with all the electrons."}, "notes": ["Sites are numbered by element in the order of the structure's list, and are given only where an element's atoms differ by 0.05 e or more.", "A Bader charge is not an oxidation state: in a salt it's usually smaller, and in an alloy it also counts how the atoms share the space.", "Our own script averages the atoms' charges, and gives any maximum of the density on a bond between two like atoms of a non-metal or metalloid to those atoms.", "Electrons between the atoms, as in an electride, count as an atom's unless the density has a maximum there."], "structure": {"cell": {"a": 4.659, "c": 11.078}, "sites": [["Ba", "2g", 0, 0.5, 0.2577], ["Mg", "1a", 0, 0, 0], ["Ag", "1c", 0.5, 0.5, 0.5], ["Ag", "1d", 0, 0, 0.5], ["Ag", "2g", 0, 0.5, 0.8653], ["Ga", "1b", 0.5, 0.5, 0], ["Ga", "2g", 0, 0.5, 0.6178]], "relaxed_in": "r²SCAN", "starting_structure": "a calculated one from the Alexandria database"}, "values": {"mean_charges_e": {"Ba": 1.26, "Mg": 1.35, "Ag": -0.83, "Ga": -0.17}, "charges_of_unlike_sites_e": {"Ag1": -0.51, "Ag2": -0.51, "Ag3": -1.16, "Ga1": -0.33, "Ga2": -0.1}, "mean_basin_volumes_Å3": {"Ba": 27.4, "Mg": 9.2, "Ag": 27.4, "Ga": 22.2}}, "ground_state": {"method": "r²SCAN", "program": "our DFT code", "energy_above_hull_meV_per_atom": 76, "magnetic_order": "none"}, "run_times": {"this_property": ["Our DFT code, r²SCAN single point with Bader charges (10 atoms, 384 k-points): 47 s on 4 vCPUs (AMD EPYC)."]}}